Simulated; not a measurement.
{"material": "amorphous Al₅₇Si₂₅Mg₁₈ oxide", "family": "silicate glasses and oxynitrides", "design": {"base": "Al", "second": "Si", "second_percent": 25, "third": "Mg", "third_percent": 18, "fourth": null, "fourth_percent": 0, "nitrogen": 0}, "nominal_atomic_percent": {"Al": 22.49, "Mg": 7.1, "O": 60.55, "Si": 9.86}, "method": "One cell of this glass, which learned potentials quenched from the melt and DFT then relaxed. One cell's values scatter about the glass's. Springs kept the hot anions from pairing. So fast a quench leaves more disorder than a real glass has, and the composition may really crystallise or unmix. VASP then calculated the cells in r²SCAN+rVV10 at one k-point, without spin. A learned potential proposes how the ions follow a strain or a field, and directions in which it slides are pinned. That can leave one cell's modulus a fifth too high. The moduli are Voigt's averages, an upper bound. Neighbours are counted within 1.32 times the cation's usual distance to its three nearest anions, and their means are over the cations. The mean bond length averages each kind of bond's median. The formation energy is from the elements' crystals and molecules, with no correction. The electrons' responses are plain r²SCAN's. The spectrum is of independent electrons on a finer mesh, with the empty bands raised by HSE06's shift. Tauc's line is fitted where α is 30,000 to 200,000 per cm, and no gap is given where it ends well below the cells' lowest transitions. The index is at 633 nm, from ε∞ in a finite field, with that spectrum's dispersion.", "check_against_measurements": {"summary": "Against measurements on dense films and bulk glasses of oxides and oxynitrides, this method's mean error, and its root-mean-square error in a change, were: density 1% low and 5% (45 cases); Young's modulus 18% low and 21% (29 cases); index 1% high and 3% (34 cases); dielectric constant κ 3% low and 37% (76 cases); Tauc gap 13% low and 23% (31 cases, and 1 with no value). Over amorphous materials of all sorts, they were 1% high and 2% for 50 bond lengths, and 1% high and 13% for 53 coordination numbers. No formation energy or thermal conductivity was compared.", "properties": {"density": {"bar": "met", "least_change_taken_as_resolved": "12%"}, "Young's modulus": {"bar": "missed, with an error in a change of 21% (23% among films), against a bar of 11% and 64% for predicting no change", "least_change_taken_as_resolved": "26%"}, "refractive index": {"bar": "missed, with an error in a change of 4.1% among films, against a bar of 3.5% and 19% for predicting no change", "least_change_taken_as_resolved": "7%"}, "dielectric constant κ": {"bar": "missed, with an error in a change of 37% (45% among films), against a bar of 15% and 90% for predicting no change", "least_change_taken_as_resolved": "45%"}, "Tauc gap": {"bar": "missed, with an error in a change of 23%, against a bar of 9% and 39% for predicting no change", "least_change_taken_as_resolved": "26%"}, "mean bond length": {"bar": "missed, with an error in a change of 2.7% among films, against a bar of 2% and 22% for predicting no change", "least_change_taken_as_resolved": "4%"}, "mean coordination number": {"bar": "missed, with an error in a change of 13% (15% among films), against a bar of 10% and 69% for predicting no change", "least_change_taken_as_resolved": "17%"}}}, "atoms_in_the_cell": {"Al": 22, "Mg": 7, "O": 60, "Si": 10}, "density_g_per_cm3": 2.929, "youngs_modulus_gpa": 129.893, "mean_coordination": 4.436, "mean_bond_length_angstrom": 1.809, "formation_energy_ev_per_atom": -3.106, "bulk_modulus_gpa": 103.577, "shear_modulus_gpa": 50.308, "failures": [], "structure_from_the_learned_potential": {"cubic_cell_side_angstrom": 10.447, "positions_angstrom": {"Al": [[9.906, 5.192, 8.282], [7.344, 7.683, 1.811], [0.214, 4.367, 2.761], [5.532, 0.846, 6.136], [8.214, 7.731, 7.286], [8.372, 10.384, 2.217], [5.186, 8.056, 7.508], [3.344, 7.116, 5.02], [6.325, 6.467, 5.015], [8.674, 0.237, 7.285], [8.839, 8.258, 4.533], [4.73, 6.48, 10.128], [6.8, 1.913, 8.643], [4.462, 0.334, 8.589], [4.4, 3.766, 4.731], [2.979, 5.702, 1.992], [0.249, 1.572, 1.451], [0.301, 6.144, 5.622], [4.222, 3.538, 9.043], [2.294, 10.191, 5.467], [3.282, 3.025, 1.718], [5.876, 5.317, 2.433]], "Mg": [[2.645, 8.312, 10.211], [8.296, 2.625, 3.338], [6.821, 5.305, 8.361], [9.576, 9.13, 10.06], [1.615, 4.196, 10.147], [1.417, 8.228, 3.413], [9.985, 3.336, 5.958]], "O": [[4.893, 7.278, 5.868], [9.795, 1.398, 6.235], [5.122, 5.251, 4.169], [4.843, 2.036, 8.183], [8.467, 5.396, 9.444], [2.097, 1.318, 1.576], [0.68, 4.732, 6.862], [2.748, 4.376, 8.303], [0.942, 8.885, 9.382], [3.56, 10.394, 3.144], [5.83, 0.636, 4.363], [1.83, 4.296, 1.898], [4.08, 9.735, 0.834], [7.034, 0.884, 7.052], [5.976, 6.629, 1.011], [6.696, 7.305, 8.051], [4.259, 7.803, 9.0], [9.803, 3.406, 8.156], [6.741, 5.244, 6.227], [10.208, 2.686, 2.726], [0.103, 2.693, 0.055], [1.817, 9.019, 1.659], [7.796, 1.56, 1.669], [2.899, 0.017, 9.177], [5.607, 2.851, 5.656], [0.359, 5.729, 9.776], [2.209, 6.362, 6.188], [3.26, 3.063, 10.417], [8.763, 9.156, 8.191], [0.114, 4.772, 4.463], [3.017, 3.949, 5.711], [7.592, 7.653, 5.578], [8.534, 1.292, 8.953], [8.185, 3.332, 5.149], [6.76, 9.495, 1.404], [9.803, 0.061, 1.127], [6.772, 3.739, 2.288], [4.326, 4.572, 1.86], [5.306, 1.438, 1.492], [3.109, 6.523, 0.478], [8.446, 8.716, 2.909], [0.518, 0.986, 8.674], [10.407, 7.477, 4.516], [5.115, 5.044, 9.204], [9.509, 6.477, 7.063], [5.889, 0.227, 9.649], [0.929, 0.156, 4.379], [6.938, 6.582, 3.249], [9.162, 9.603, 5.68], [1.586, 9.868, 6.968], [6.5, 2.886, 10.137], [9.624, 5.268, 1.656], [8.855, 0.754, 3.756], [4.933, 9.828, 7.171], [3.642, 0.953, 5.488], [7.17, 3.405, 7.716], [8.776, 7.475, 0.565], [2.708, 6.595, 3.425], [2.718, 8.684, 4.812], [3.928, 2.557, 3.436]], "Si": [[6.97, 3.651, 6.138], [4.334, 1.036, 3.98], [6.591, 2.514, 1.222], [9.388, 5.971, 0.235], [9.924, 2.134, 9.109], [2.308, 4.824, 6.823], [2.785, 10.27, 1.752], [1.464, 10.137, 8.511], [9.891, 0.42, 4.937], [5.568, 10.4, 0.762]]}}, "structure_relaxed_by_dft": {"cubic_cell_side_angstrom": 10.435, "positions_angstrom": {"Al": [[9.901, 5.184, 8.275], [7.339, 7.679, 1.808], [0.223, 4.359, 2.768], [5.529, 0.848, 6.123], [8.205, 7.733, 7.281], [8.361, 10.375, 2.214], [5.176, 8.053, 7.501], [3.338, 7.112, 5.015], [6.318, 6.466, 5.01], [8.667, 0.246, 7.288], [8.826, 8.245, 4.526], [4.731, 6.482, 10.116], [6.78, 1.909, 8.639], [4.444, 0.341, 8.576], [4.393, 3.763, 4.714], [2.981, 5.682, 1.995], [0.259, 1.568, 1.457], [0.296, 6.142, 5.623], [4.225, 3.535, 9.037], [2.291, 10.187, 5.448], [3.289, 3.008, 1.716], [5.877, 5.318, 2.432]], "Mg": [[2.62, 8.269, 10.195], [8.285, 2.628, 3.33], [6.817, 5.3, 8.349], [9.569, 9.128, 10.052], [1.625, 4.185, 10.136], [1.417, 8.207, 3.405], [9.984, 3.337, 5.943]], "O": [[4.886, 7.273, 5.866], [9.782, 1.402, 6.234], [5.128, 5.248, 4.164], [4.834, 2.039, 8.17], [8.458, 5.384, 9.44], [2.096, 1.31, 1.569], [0.678, 4.737, 6.861], [2.744, 4.353, 8.293], [0.937, 8.854, 9.358], [3.555, 10.371, 3.132], [5.834, 0.619, 4.351], [1.832, 4.278, 1.902], [4.079, 9.709, 0.824], [7.027, 0.887, 7.042], [5.972, 6.623, 1.01], [6.688, 7.304, 8.047], [4.246, 7.798, 8.989], [9.801, 3.402, 8.152], [6.736, 5.243, 6.221], [10.199, 2.682, 2.729], [0.116, 2.686, 0.061], [1.813, 8.992, 1.647], [7.781, 1.558, 1.662], [2.881, 0.036, 9.175], [5.6, 2.847, 5.644], [0.368, 5.722, 9.771], [2.208, 6.364, 6.19], [3.265, 3.058, 10.407], [8.756, 9.154, 8.187], [0.121, 4.769, 4.465], [3.009, 3.949, 5.693], [7.579, 7.652, 5.577], [8.503, 1.302, 8.963], [8.182, 3.327, 5.143], [6.759, 9.486, 1.398], [9.794, 0.067, 1.126], [6.775, 3.741, 2.289], [4.331, 4.56, 1.861], [5.292, 1.437, 1.495], [3.113, 6.499, 0.478], [8.443, 8.712, 2.903], [0.479, 0.957, 8.667], [10.394, 7.468, 4.512], [5.105, 5.049, 9.183], [9.495, 6.475, 7.064], [5.881, 0.24, 9.63], [0.929, 0.18, 4.369], [6.939, 6.587, 3.25], [9.158, 9.588, 5.676], [1.594, 9.866, 6.953], [6.468, 2.892, 10.125], [9.62, 5.261, 1.665], [8.831, 0.757, 3.755], [4.927, 9.822, 7.162], [3.646, 0.951, 5.476], [7.159, 3.401, 7.712], [8.772, 7.468, 0.563], [2.701, 6.578, 3.424], [2.709, 8.675, 4.804], [3.927, 2.55, 3.427]], "Si": [[6.964, 3.646, 6.132], [4.337, 1.026, 3.961], [6.576, 2.518, 1.223], [9.383, 5.961, 0.24], [9.901, 2.131, 9.111], [2.307, 4.819, 6.817], [2.782, 10.246, 1.738], [1.455, 10.118, 8.498], [9.875, 0.426, 4.933], [5.563, 10.387, 0.757]]}}, "run_times": ["melt and quench on the learned potential PET-MAD-S 1.6, 6 runs (96 to 99 atoms): 3,153 to 9,268 s each on 4 vCPUs (AMD EPYC, Intel Xeon).", "r²SCAN+rVV10 relaxation in VASP, 6 runs (96 to 99 atoms): 163 to 496 s each on 16 vCPUs (AMD EPYC, Intel Xeon).", "r²SCAN response to a field in VASP, 4 runs (96 to 99 atoms): 408 to 1,004 s each on 16 vCPUs (AMD EPYC, Intel Xeon).", "r²SCAN+rVV10 force constants in VASP, 4 runs (96 to 99 atoms): 326 to 506 s each on 16 vCPUs (AMD EPYC, Intel Xeon).", "r²SCAN+rVV10 elastic constants in VASP, 6 runs (96 to 99 atoms): 472 to 888 s each on 16 vCPUs (AMD EPYC, Intel Xeon).", "HSE06 levels in VASP, 4 runs (96 to 99 atoms): 90 to 156 s each on 16 vCPUs (AMD EPYC, Intel Xeon).", "r²SCAN optical spectrum in VASP, 4 runs (96 to 99 atoms): 254 to 369 s each on 16 vCPUs (AMD EPYC, Intel Xeon)."]}